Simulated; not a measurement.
{"formula": "RhF3", "space_group": "R-3c", "property": "point defect", "of": {"defect": "interstitial Li"}, "method": {"name": "r²SCAN supercell at one k-point, searched from several starting structures in PBEsol, corrected for its size, and set against HSE06's band edges", "program": "VASP 6.6.1, with our DFT code for the band edges and the permittivity, and pydefect 0.10.1 for the correction", "known_error": "This sort of defect wasn't checked systematically, but donors' levels deeper than 0.1 eV were 0.4 eV from measured ones on average, and anion vacancies' 0.6 eV; formation energies were 0.5 eV off for Schottky and Frenkel pairs, nearly all in halides, and a like calculation of neutral oxygen vacancies was 0.8 eV off."}, "notes": ["Charges from +1 to −3 were calculated, in a supercell of 64 atoms whose images lie 9.8 Å apart. There, at one mean-value k-point, away from Γ, VASP relaxed 13 defect structures with PBEsol, and then, with r²SCAN, the best at each charge that the defect held. A relaxation stops, often at its first step in the second functional, once it is predicted to gain under 4 meV more in the first or 8 meV in the second, and that gain is counted. One that runs out of steps may have up to 50 meV left. The size correction (after Kumagai and Oba) uses a static permittivity of 6.4 to 7.3 by axis.", "Only the nearest neighbours are listed, so longer bonds may be left out. In such a compound of Rh, HSE06's gap may be too wide as well as too narrow, and the levels' depths err with it. The edges' error also passes into the formation energies of charged states, and of those with a shallow or localised carrier.", "The remaining notes are on the crystal's structure and ground state.", "In our tests on compounds of Rh, Ir, Pd, Pt or Au with oxygen or a halogen, the gap in r²SCAN was typically 30 to 50% narrower than HSE06's, which may itself be too wide."], "structure": {"cell": {"a": 4.884, "c": 13.603}, "sites": [["Rh", "6b", 0, 0, 0], ["F", "18e", 0.3344, 0, 0.25]], "relaxed_in": "r²SCAN", "starting_structure": "a measured one from the Crystallography Open Database"}, "values": {"host_band_gap_eV": 3.15, "stable_charges": [1, 0], "further_charges_may_be_stable": true, "transition_levels": [{"charges": "+1/0", "above_valence_band_eV": 2.36, "below_conduction_band_eV": 0.78, "kind": "electron localised at the defect"}], "formation_energy_with_fermi_level_at_valence_band_top_eV": {"+1": -0.87, "0": 1.49}, "formation_energy_with_fermi_level_in_mid_gap_eV": 0.7, "growth_for_these_energies": {"favours_the_defect": "most", "chemical_potentials_from_elements_at_0_K_eV": {"Li": -4.03}, "in_equilibrium_with": ["elemental Rh", "solid LiRhF₄ (structure by analogy)"]}, "unpaired_electrons": {"+1": 0, "0": 1}, "capture_of_a_carrier": {"charge_before": 0, "captures": "hole", "zero_phonon_line_eV": 2.36, "relaxation_energy_eV": 0.31, "mean_phonon_energy_meV": 49, "huang_rhys_factor": 6.3, "classical_barrier_to_nonradiative_capture_eV": 3.43, "emission_peak_if_radiative_eV": 2.06, "emission_width_at_300_K_eV": 0.34}}, "ground_state": {"method": "r²SCAN", "program": "our DFT code", "energy_above_hull_meV_per_atom": 0, "magnetic_order": "none"}, "notes_on_the_results": {"notes": ["Aligned by the mean electrostatic potential, HSE06's valence-band top lies 1.29 eV below r²SCAN's, and its conduction-band bottom 0.55 eV above r²SCAN's, whose gap is 1.31 eV with the supercell's settings. Unless it is said below, a deep level stays put while those edges move, so its depth changes by that edge's shift.", "At the level (+1/0) the electron is localised on a single Rh (one with 6 F neighbours). Its energy is taken from the orbital that it fills, in the distorted cell with that orbital empty, since r²SCAN would spread it out, and moves with the conduction-band bottom from r²SCAN to HSE06. It isn't known whether the defect can turn negative, since no starting structure put a second electron into the first one's distortion.", "At a charge of +1, it has 6 F at 1.83 to 2.13 Å. At a charge of 0 the defect has the localised electron. 56% of its orbital is on one Rh, with 9% on another Rh and 7% on one F nearby. The first Rh's 6 bonds to F, of 1.97 to 2.02 Å, lengthen by between 0.02 and 0.12 Å.", "From its element at 0 K, whatever else that would form, it costs 4.03 eV less.", "At a charge of 0 the defect can capture a hole from the valence-band top, which frees 2.36 eV. The atoms then move, by 1.5 amu^½ Å in mass-weighted distance, and give 0.31 eV to phonons, so the emission peaks at 2.06 eV. Of that relaxation, 0.04 eV is the correction for the cell's size, mostly for the ions' polarisation beyond it. The motion and its forces are only those within the cell. By the forces that set off that motion, the phonons' mean energy is 49 meV, and so the Huang–Rhys factor is 6.3. That makes the band 0.29 eV wide at half its height in the cold, and 0.34 eV at 300 K. The two states' parabolas cross 3.4 eV up, which is the classical barrier to capture without light. Any error in HSE06's gap passes into these energies. Stiff modes rule the phonons' mean energy, so the Huang–Rhys factor is a lower bound. In our tests in GaN, this method's emission peaks were 0.15 to 0.9 eV too low.", "F₂ is taken as no richer than at 1000 K and 1 bar, and all else is at 0 K. With the Fermi level less than 0.87 eV above the valence-band top its energy is below zero, so it would form until it had pushed the Fermi level back."]}, "run_times": {"this_property": ["Our DFT code, r²SCAN single point (8 atoms, 100 k-points): 7 s on 4 vCPUs (AMD EPYC).", "Our DFT code, HSE06 single point with band energies (8 atoms, 196 k-points, bands at 3 k-points): 42 s on 16 vCPUs (AMD EPYC).", "Our DFT code, r²SCAN single point with band energies (8 atoms, 6×6×6 k-mesh, bands at 4 k-points): 7 s on 4 vCPUs (AMD EPYC).", "Our DFT code, r²SCAN DFPT Γ-point phonons, permittivity and Born charges with their ground state (8 atoms, 196 k-points, further k-points of its own for the field's response): 19 s on 16 vCPUs (AMD EPYC).", "pydefect, finite-size charge corrections, 23 runs: 2 to 3 s each on 4 vCPUs, summing to 47 s.", "Its runs, timed or not, include those on the perfect crystal, and any on an element, but not those behind its hull of competing phases."]}}